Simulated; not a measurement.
{"material": "amorphous C₅₃Si₂₅H₂₂ at 2.412 g/cm³", "family": "covalent amorphous films", "design": {"base": "C", "second": "H", "second_percent": 22, "third": "Si", "third_percent": 25, "fourth": null, "fourth_percent": 0, "packing": 95}, "nominal_atomic_percent": {"C": 53.0, "H": 22.0, "Si": 25.0}, "method": "One cell of this glass, which learned potentials quenched from the melt and DFT then relaxed. One cell's values scatter about the glass's. Springs hindered gas molecules from forming while it was hot, and where there is Si they also hinder any O from bonding to C or H. The density is an input. So fast a quench leaves far more dangling bonds than a real film has, and the composition may really crystallise or unmix. VASP then calculated the cells in r²SCAN+rVV10 at one k-point, without spin. A cell counts as relaxed if no force is over 0.15 eV/Å. A learned potential proposes how the ions follow a strain or a field, and directions in which it slides are pinned. That can leave one cell's modulus a fifth too high. The moduli are Voigt's averages, an upper bound. Neighbours are counted within 0.4 Å of the sum of their covalent radii but not across four-membered rings, and their means are over the atoms other than hydrogen. The mean bond length averages each kind of bond's median, and leaves out bonds to hydrogen. The formation energy is from the elements' crystals and molecules, whose runs had their own cutoff and k-meshes, with no correction. The electrons' responses are plain r²SCAN's. The spectrum is of independent electrons on a finer mesh, with the empty bands raised by HSE06's shift. The index is at 633 nm, from ε∞ in a finite field, with that spectrum's dispersion. A defect's absorption can pull a cell's index below √ε∞.", "check_against_measurements": {"summary": "Against measurements on deposited films, at their measured densities, this method's mean error, and its root-mean-square error in a change, were: Young's modulus 15% high and 31% (9 cases, and 4 with no value); index 31% high and 76% (10 cases, and 7 with no value); dielectric constant κ 4% low and 23% (13 cases, and 1 with no value). Over amorphous materials of all sorts, they were 1% high and 2% for 50 bond lengths, and 1% high and 13% for 53 coordination numbers. The index did no better than predicting no change. No formation energy or thermal conductivity was compared.", "properties": {"Young's modulus": {"bar": "missed, with an error in a change of 31%, against a bar of 22% and 143% for predicting no change", "least_change_taken_as_resolved": "37%"}, "dielectric constant κ": {"bar": "missed, with an error in a change of 23%, against a bar of 15% and 40% for predicting no change", "least_change_taken_as_resolved": "27%"}, "mean bond length": {"bar": "missed, with an error in a change of 2.7% among films, against a bar of 2% and 22% for predicting no change", "least_change_taken_as_resolved": "4%"}, "mean coordination number": {"bar": "missed, with an error in a change of 13% (15% among films), against a bar of 10% and 69% for predicting no change", "least_change_taken_as_resolved": "17%"}}, "failed": {"refractive index": "an error in a change of 76%, against a bar of 3.5% and 18% for predicting no change"}}, "atoms_in_the_cell": {"C": 63, "H": 26, "Si": 30}, "density_g_per_cm3": 2.412, "youngs_modulus_gpa": 200.575, "mean_coordination": 3.72, "mean_bond_length_angstrom": 1.8, "formation_energy_ev_per_atom": 0.217, "pressure_gpa": 2.097, "bulk_modulus_gpa": 122.303, "shear_modulus_gpa": 81.756, "failures": [], "structure_from_the_learned_potential": {"cubic_cell_side_angstrom": 10.382, "positions_angstrom": {"C": [[10.233, 5.485, 7.527], [3.385, 3.386, 9.691], [5.07, 0.797, 5.841], [3.245, 0.743, 0.426], [9.687, 0.47, 9.231], [7.057, 3.656, 6.676], [7.381, 1.323, 9.565], [7.977, 3.518, 2.89], [1.021, 10.006, 4.914], [10.371, 3.822, 9.331], [5.464, 8.625, 4.248], [3.65, 8.532, 9.227], [1.959, 0.279, 10.202], [1.285, 2.7, 4.909], [2.986, 7.861, 6.068], [4.002, 0.71, 3.539], [8.141, 2.143, 3.442], [10.01, 0.718, 0.176], [3.603, 6.063, 3.727], [0.895, 0.49, 0.675], [3.035, 8.599, 2.1], [2.45, 8.984, 8.349], [1.372, 5.894, 1.899], [5.535, 9.695, 1.29], [7.049, 1.142, 3.417], [3.67, 0.531, 5.107], [7.138, 4.965, 0.369], [9.249, 8.72, 1.651], [3.687, 4.22, 8.483], [0.918, 9.13, 6.284], [7.723, 4.687, 5.76], [1.394, 5.294, 5.439], [4.263, 5.825, 0.92], [0.296, 10.188, 8.475], [8.421, 0.807, 8.692], [0.439, 5.887, 6.212], [6.468, 5.973, 3.219], [0.005, 9.899, 7.145], [0.746, 7.547, 3.708], [0.006, 4.091, 8.03], [5.195, 3.501, 4.45], [5.378, 2.685, 1.191], [9.544, 1.73, 3.752], [2.067, 3.945, 5.277], [9.996, 1.326, 2.348], [0.046, 2.777, 4.385], [7.95, 8.443, 2.368], [9.266, 0.093, 6.535], [2.145, 8.636, 6.993], [6.067, 1.41, 9.079], [1.614, 9.961, 8.998], [5.388, 5.99, 6.034], [9.19, 1.294, 1.157], [10.117, 7.551, 1.308], [9.196, 4.449, 2.618], [9.369, 5.779, 2.872], [4.155, 3.543, 7.429], [0.989, 0.725, 2.109], [8.265, 0.636, 7.318], [3.439, 5.69, 8.394], [7.79, 1.635, 0.641], [2.848, 3.307, 2.361], [0.205, 6.655, 2.483]], "H": [[7.36, 0.949, 6.819], [1.158, 5.545, 0.886], [0.623, 7.939, 0.795], [9.839, 9.432, 2.224], [1.799, 3.553, 2.227], [0.068, 3.292, 7.298], [7.286, 2.642, 6.359], [6.706, 4.852, 9.755], [4.071, 2.47, 7.5], [2.384, 5.921, 8.589], [9.162, 5.74, 7.535], [0.042, 2.817, 9.719], [9.621, 6.899, 0.581], [10.286, 4.623, 10.058], [3.831, 0.766, 8.147], [10.003, 3.771, 4.381], [1.453, 5.011, 2.509], [0.248, 6.192, 8.272], [8.136, 5.38, 0.264], [7.336, 3.727, 7.728], [2.354, 3.02, 9.673], [8.798, 4.557, 5.652], [2.605, 3.733, 6.213], [10.003, 3.922, 2.108], [1.908, 1.274, 6.997], [9.053, 9.247, 0.722]], "Si": [[10.321, 7.588, 5.457], [5.319, 4.12, 6.205], [4.112, 6.77, 7.013], [2.825, 1.446, 2.235], [3.487, 4.165, 3.924], [6.28, 1.026, 1.637], [3.069, 6.693, 2.075], [6.668, 7.299, 9.028], [5.441, 1.665, 4.296], [4.557, 1.919, 10.039], [5.227, 6.753, 4.297], [6.669, 8.243, 1.023], [6.807, 4.412, 4.054], [3.836, 9.413, 0.518], [3.936, 3.95, 1.004], [5.183, 8.714, 8.066], [6.027, 6.093, 1.433], [4.437, 9.265, 5.667], [8.026, 6.914, 3.462], [4.533, 9.405, 2.901], [7.12, 6.311, 6.631], [5.237, 0.621, 7.65], [7.435, 9.555, 3.836], [1.461, 9.231, 3.198], [1.977, 1.084, 5.536], [8.109, 8.045, 5.544], [4.346, 6.726, 9.628], [7.092, 3.329, 1.172], [9.551, 0.079, 4.706], [2.231, 6.756, 4.694]]}}, "structure_relaxed_by_dft": {"cubic_cell_side_angstrom": 10.382, "positions_angstrom": {"C": [[10.216, 5.529, 7.544], [3.37, 3.395, 9.685], [5.086, 0.738, 5.828], [3.245, 0.742, 0.445], [9.675, 0.45, 9.241], [7.071, 3.619, 6.665], [7.367, 1.294, 9.577], [7.968, 3.517, 2.902], [1.042, 10.028, 4.896], [0.0, 3.77, 9.266], [5.436, 8.574, 4.236], [3.666, 8.528, 9.251], [1.952, 0.287, 10.198], [1.257, 2.747, 4.921], [3.013, 7.886, 6.043], [4.01, 0.696, 3.505], [8.148, 2.157, 3.432], [9.997, 0.709, 0.183], [3.593, 6.051, 3.748], [0.882, 0.501, 0.67], [3.012, 8.594, 2.099], [2.471, 8.994, 8.342], [1.373, 5.856, 1.932], [5.54, 9.683, 1.3], [7.069, 1.147, 3.424], [3.647, 0.514, 5.063], [7.156, 4.965, 0.385], [9.294, 8.69, 1.57], [3.68, 4.234, 8.473], [0.94, 9.169, 6.276], [7.732, 4.677, 5.768], [1.356, 5.322, 5.437], [4.271, 5.805, 0.944], [0.289, 10.165, 8.493], [8.414, 0.797, 8.697], [0.418, 5.925, 6.223], [6.478, 5.975, 3.229], [0.022, 9.929, 7.14], [0.735, 7.565, 3.692], [10.306, 4.103, 7.981], [5.183, 3.487, 4.445], [5.35, 2.679, 1.198], [9.556, 1.778, 3.746], [2.043, 3.971, 5.326], [9.984, 1.355, 2.351], [0.015, 2.838, 4.409], [8.0, 8.433, 2.327], [9.299, 0.155, 6.53], [2.183, 8.686, 6.989], [6.048, 1.364, 9.096], [1.614, 9.959, 9.012], [5.397, 5.981, 6.036], [9.177, 1.29, 1.171], [10.145, 7.497, 1.266], [9.195, 4.447, 2.635], [9.367, 5.779, 2.88], [4.166, 3.543, 7.432], [0.98, 0.741, 2.11], [8.274, 0.668, 7.319], [3.453, 5.718, 8.388], [7.778, 1.622, 0.655], [2.819, 3.299, 2.38], [0.21, 6.642, 2.483]], "H": [[7.366, 0.987, 6.828], [1.159, 5.458, 0.933], [0.662, 7.851, 0.739], [9.897, 9.408, 2.13], [1.759, 3.511, 2.255], [10.259, 3.33, 7.215], [7.284, 2.609, 6.307], [6.733, 4.853, 9.763], [4.104, 2.467, 7.531], [2.398, 5.961, 8.595], [9.162, 5.852, 7.602], [0.026, 2.742, 9.598], [9.635, 6.821, 0.564], [0.037, 4.538, 10.034], [3.787, 0.844, 8.173], [9.951, 3.825, 4.449], [1.469, 5.007, 2.592], [0.313, 6.175, 8.302], [8.172, 5.352, 0.299], [7.362, 3.657, 7.72], [2.323, 3.065, 9.679], [8.81, 4.558, 5.653], [2.555, 3.743, 6.271], [10.011, 3.904, 2.149], [1.905, 1.311, 6.979], [9.086, 9.171, 0.616]], "Si": [[10.318, 7.634, 5.464], [5.324, 4.106, 6.204], [4.142, 6.813, 7.013], [2.817, 1.439, 2.234], [3.463, 4.161, 3.947], [6.254, 1.022, 1.659], [3.065, 6.679, 2.09], [6.687, 7.303, 9.036], [5.431, 1.648, 4.299], [4.523, 1.908, 10.027], [5.212, 6.735, 4.302], [6.687, 8.251, 1.005], [6.789, 4.414, 4.056], [3.832, 9.416, 0.53], [3.902, 3.94, 1.022], [5.203, 8.723, 8.106], [6.035, 6.099, 1.451], [4.414, 9.274, 5.595], [8.037, 6.928, 3.476], [4.536, 9.371, 2.9], [7.131, 6.304, 6.617], [5.184, 0.599, 7.649], [7.538, 9.571, 3.826], [1.445, 9.25, 3.17], [1.98, 1.129, 5.507], [8.077, 8.09, 5.571], [4.369, 6.706, 9.66], [7.066, 3.31, 1.161], [9.571, 0.122, 4.683], [2.216, 6.782, 4.685]]}}, "run_times": ["melt and quenches on learned NEPs in LAMMPS, and an anneal on PET-MAD-S 1.6, 6 runs (117 to 119 atoms): 5,801 to 10,170 s each on 4 vCPUs (AMD EPYC).", "r²SCAN+rVV10 relaxation in VASP, 6 runs (117 to 119 atoms): 528 to 977 s each on 16 vCPUs (AMD EPYC).", "r²SCAN response to a field in VASP (119 atoms): 1,645 s on 16 vCPUs (AMD EPYC).", "r²SCAN+rVV10 force constants in VASP (119 atoms): 988 s on 16 vCPUs (AMD EPYC).", "r²SCAN+rVV10 elastic constants in VASP, 6 runs (117 to 119 atoms): 716 to 954 s each on 16 vCPUs (AMD EPYC, Intel Xeon).", "HSE06 levels in VASP, 4 runs (117 to 119 atoms): 97 to 645 s each on 16 vCPUs (AMD EPYC, Intel Xeon).", "r²SCAN optical spectrum in VASP, 4 runs (117 to 119 atoms): 508 to 838 s each on 16 vCPUs (AMD EPYC, Intel Xeon).", "r²SCAN response to a field in VASP, with no result, 3 runs: 46 to 73 s each on 16 vCPUs (AMD EPYC, Intel Xeon)."]}